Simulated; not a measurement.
{"formula": "La5CTe4", "space_group": "I4", "property": "electric field gradients and quadrupole couplings", "method": {"name": "r²SCAN+rVV10", "program": "dft", "known_error": "In our tests on 74 crystals, 83 quadrupole couplings of various elements lay typically 10% from the measured ones, and within 25% four times in five, though small ones can be far off."}, "notes": ["The gradients are for atoms at rest. Vzz is the tensor's principal value of largest size. A coupling is the size of eQVzz/h, for the isotope's tabulated quadrupole moment Q (Stone, IAEA, INDC(NDS)-0833, 2021). A site's number counts its element's sites in the structure's order.", "Spin–orbit coupling is left out, which can move the gradients at and beside Te. In our tests it moved some heavy elements' by next to nothing, and Bi's in Bi₂Se₃ by over half."], "caution": "Some of these results are doubtful; see the notes after them.", "values": {"sites": {"La1": {"Vzz_1e21_V_per_m2": -1.66, "asymmetry": 0.0, "Vzz_axis": "along c (towards a neighbouring C)", "isotope": "139La", "quadrupole_coupling_size_MHz": 8.25, "highest_NQR_line_MHz": 1.77}, "La2": {"Vzz_1e21_V_per_m2": -5.98, "asymmetry": 0.06, "Vzz_axis": "at 14° to its shortest bond (to C)", "isotope": "139La", "quadrupole_coupling_size_MHz": 29.8, "highest_NQR_line_MHz": 6.38}, "C": {"Vzz_1e21_V_per_m2": 1.19, "asymmetry": 0.0}, "Te": {"Vzz_1e21_V_per_m2": -3.87, "asymmetry": 0.95}}}, "structure": {"cell": {"a": 9.905, "c": 6.394}, "sites": [["La", "2a", 0, 0, 0], ["La", "8c", 0.0919, 0.2551, 0.4465], ["C", "2a", 0, 0, 0.4028], ["Te", "8c", 0.0858, 0.3081, 0.9481]], "relaxed_in": "r²SCAN+rVV10", "starting_structure": "a calculated one from the Alexandria database"}, "ground_state": {"method": "r²SCAN+rVV10", "program": "dft", "energy_above_hull_meV_per_atom": 57, "magnetic_order": "none"}, "notes_on_the_results": {"notes": ["At C and Te, a coarser mesh of k-points may change the gradient by up to a quarter, or by 0.04 × 10²¹ V/m² where it is small.", "Where the asymmetry is near 1, Vzz's sign and axis say little."]}, "run_times": {"this_property": ["r²SCAN+rVV10 single point with electric field gradients, 2 runs (10 atoms): 24 s (640 k-points) and 43 s (1,296 k-points) on 16 vCPUs (AMD EPYC)."]}}